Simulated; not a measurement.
{"formula": "ZrAsP", "space_group": "Pnma", "property": "Bader charges", "method": {"name": "r²SCAN, with Bader's analysis of the density", "program": "our DFT code", "known_error": "In our tests on over 100 crystals, our DFT code's and VASP's mean charges of an element differed by 0.01 e in the median, and by about 0.3 e at most, in perchlorates, where our DFT code's match a calculation with all the electrons."}, "notes": ["A Bader charge is not an oxidation state: in a salt it's usually smaller, and in an alloy it also counts how the atoms share the space.", "Our own script averages the atoms' charges, and gives any maximum of the density on a bond between two like atoms of a non-metal or metalloid to those atoms.", "Electrons between the atoms, as in an electride, count as an atom's unless the density has a maximum there."], "values": {"mean_charges_e": {"Zr": 1.77, "As": -0.54, "P": -1.23}, "mean_basin_volumes_Å3": {"Zr": 13.2, "As": 19.1, "P": 22.2}}, "structure": {"cell": {"a": 6.673, "b": 3.621, "c": 9.016}, "sites": [["Zr", "4c", 0.2153, 0.25, 0.1603], ["As", "4c", 0.1208, 0.25, 0.4571], ["P", "4c", 0.0906, 0.25, 0.8475]], "relaxed_in": "r²SCAN", "starting_structure": "a calculated one from the Open Quantum Materials Database"}, "ground_state": {"method": "r²SCAN", "program": "our DFT code", "energy_above_hull_meV_per_atom": 54, "magnetic_order": "none"}, "run_times": {"this_property": ["Our DFT code, r²SCAN single point with Bader charges (12 atoms, 396 k-points): 61 s on 4 vCPUs (Intel Xeon)."]}}